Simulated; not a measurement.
{"formula": "WO(Se2O5)(SeO3)", "space_group": "Cc", "property": "one free layer's structure and bands, and the energy to peel it off the crystal", "method": {"name": "r²SCAN+rVV10, with HSE06 for the gap that is marked so", "program": "dft", "known_error": "In our tests its exfoliation energies lay within the wide scatter of measurements for three crystals and 35% under the one measurement for a fourth, the gaps of 11 monolayers were on average a fifth narrower than tunnelling spectra give on a substrate (which itself narrows them), and the ionisation energies of three dichalcogenides were within 0.15 eV of the usual values on a substrate, so that with the narrow gaps their affinities came out 0.4 to 0.6 eV too large, while wide-gap BN's ionisation energy was 1.5 eV too small. Those tests were all without HSE06."}, "notes": ["Energies are for each Å² that the layer has in the crystal.", "A layer's two faces differ, and the crystal's layers all point one way, so the free layer's energy includes that of the field across it, which the crystal lacks.", "The layer is polar, so its ionisation energies and affinities are for its lower face and then its upper one, by the heights in its structure.", "The layer's other figures leave out spin–orbit coupling.", "The shortest contact between the crystal's layers is Se–O.", "The layer was relaxed with about 14 Å of vacuum between its images, keeping its symmetry, and wasn't tested for distortions or unstable vibrations.", "The space group and the ground state are the bulk crystal's, as are the sizes of the errors in the later notes, though their warnings about the method hold for the layer too.", "The remaining notes are on the crystal's structure and ground state.", "The gap in r²SCAN+rVV10 is typically 20 to 30% too narrow, by our tests."], "caution": "Some of these results are doubtful; see the notes after them.", "structure": {"free_layer": {"layer_group_in_its_standard_setting": "pb11", "cell": {"a": 5.824, "b": 9.004, "gamma": 90.0}, "columns": ["element", "x", "y", "height_Å"], "atoms": [["W", 0.2518, 0.5387, -0.531], ["W", 0.7482, 0.0387, -0.531], ["Se", 0.3506, 0.2213, -2.341], ["Se", 0.6494, 0.7213, -2.341], ["Se", 0.0277, 0.8122, 1.413], ["Se", 0.9723, 0.3122, 1.413], ["Se", 0.4682, 0.9871, 2.822], ["Se", 0.5318, 0.4871, 2.822], ["O", 0.4263, 0.8048, -2.893], ["O", 0.5737, 0.3048, -2.893], ["O", 0.0964, 0.5964, -1.87], ["O", 0.9036, 0.0964, -1.87], ["O", 0.4544, 0.0815, -1.163], ["O", 0.5456, 0.5815, -1.163], ["O", 0.2601, 0.3312, -0.938], ["O", 0.7399, 0.8312, -0.938], ["O", 0.2337, 0.7261, 0.444], ["O", 0.7663, 0.2261, 0.444], ["O", 0.0223, 0.9809, 0.616], ["O", 0.9777, 0.4809, 0.616], ["O", 0.4282, 0.4612, 1.28], ["O", 0.5718, 0.9612, 1.28], ["O", 0.1866, 0.8579, 2.778], ["O", 0.8134, 0.3579, 2.778], ["O", 0.3559, 0.1506, 2.893], ["O", 0.6441, 0.6506, 2.893]], "relaxed_in": "r²SCAN+rVV10"}, "bulk_crystal": {"cell": {"a": 13.913, "b": 6.462, "c": 9.229, "beta": 115.97}, "sites": [["W", "4a", 0, 0.2431, 0], ["Se", "4a", 0.1051, 0.1721, 0.3981], ["Se", "4a", 0.2577, 0.442, 0.8301], ["Se", "4a", 0.3685, 0.0932, 0.1154], ["O", "4a", -0.0046, 0.1898, 0.1985], ["O", "4a", 0.0242, 0.0412, 0.4697], ["O", "4a", 0.1313, 0.3199, 0.0805], ["O", "4a", 0.179, 0.0062, 0.8753], ["O", "4a", 0.2829, 0.291, 0.7115], ["O", "4a", 0.3426, 0.3411, 0.0447], ["O", "4a", 0.3391, 0.3466, 0.3734], ["O", "4a", 0.4329, 0.0146, 0.0028], ["O", "4a", 0.483, 0.1589, 0.2875]], "relaxed_in": "r²SCAN+rVV10", "starting_structure": "a calculated one from the Alexandria database"}}, "values": {"exfoliation_energy_meV_per_Å2": null, "exfoliation_energy_without_relaxing_the_layer_meV_per_Å2": 39.8, "layer_band_gap_eV": null, "layer_spacing_in_the_crystal_Å": 6.25, "shortest_contact_between_layers_Å": 2.66}, "ground_state": {"method": "r²SCAN+rVV10", "program": "dft", "energy_above_hull_meV_per_atom": 62, "magnetic_order": "none"}, "notes_on_the_results": {"notes": ["The state of the free layer is in doubt, since its cell was still changing at our limit on its steps. So the relaxed layer's figures are unreliable, and none is given as a value. Its structure is given as its runs left it.", "The layer changes its shape when it's freed, with atoms moving by up to 1.5 Å.", "Where the edges lie is less sure than the gap, since other valleys may come close.", "In HSE06, by the DFT code, at the same positions and without spin–orbit coupling or a dipole correction, the layer's gap is 3.48 eV, direct or nearly so. The crystal's gap in HSE06 is 3.57 eV.", "In the DFT code's r²SCAN+rVV10, with no dipole correction, the layer's gap is 2.51 eV with spin–orbit coupling and 2.52 eV without."]}, "run_times": {"this_property": ["r²SCAN+rVV10 single point, 17 runs (26 atoms): from 8 s (12 k-points, cell with vacuum) to 29 s (60 k-points) on 16 vCPUs (Intel Xeon), summing to 6.2 min.", "r²SCAN+rVV10 single point (26 atoms, 8 k-points, cell with vacuum): 26 s on 4 vCPUs (Intel Xeon).", "r²SCAN+rVV10 relaxation in a fixed cell, 11 runs (26 atoms, 12 k-points, cell with vacuum): from 21 s (9 steps) to 60 s (19 steps) on 16 vCPUs (Intel Xeon), summing to 6.8 min.", "r²SCAN+rVV10 single point with band energies, 4 runs (26 atoms, 12 k-points, cell with vacuum): from 13 s (bands at 10 k-points) to 75 s (bands at 57 k-points) on 16 vCPUs (Intel Xeon), summing to 2.6 min.", "HSE06 single point with band energies (26 atoms, 6 k-points, bands at 3 k-points, cell with vacuum): 25 s on 32 vCPUs (AMD EPYC).", "HSE06 single point with band energies (26 atoms, 30 k-points, bands at 1 k-point): 40 s on 16 vCPUs (Intel Xeon).", "r²SCAN+rVV10+SOC single point with band energies (26 atoms, 8 k-points, bands at 11 k-points, cell with vacuum): 47 s on 16 vCPUs (Intel Xeon).", "Together these used 4.8 vCPU-hours."]}}